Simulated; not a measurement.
{"series": "The step along [001] between (110) terraces, on the (320) faces of bcc crystals", "what_changes": "the crystal", "about": "These values are gathered from the members' own records, and the series may have further members that aren't given here. A pair of members is compared in the methods that have both. The methods disagree on it if two put it in opposite orders, each by more than any stated margin, and it's otherwise too close to tell if one is within that margin. Signs are counted likewise. A percentage is null where the mean size is within the margin. Agreement between methods doesn't show that they're right.", "quantities": [{"quantity": "the step's energy, in meV/Å", "methods_and_checks": ["Single points in VASP on PBEsol's structures, each stretched to the method's own bulk lattice, at 0 K and with no reconstruction. The slabs are about 18 Å thick, with 0.3 eV of smearing. The method missed our check against 13 measured step energies: r²SCAN+rVV10 was within 20% on Cu, Ag, Pt and Pb, but far off on TiN(111) and Nb(110). Its dipoles were 28% and 76% under two measured ones."], "members": [{"member": "Mo", "r²SCAN+rVV10": 232.6, "PBEsol": 217.6, "RPBE": 189.5, "LDA": 221.1}, {"member": "Ta", "r²SCAN+rVV10": 139.5, "PBEsol": 146.8, "RPBE": 116.0, "LDA": 156.3}, {"member": "W", "r²SCAN+rVV10": 321.9, "PBEsol": 298.7, "RPBE": 270.6, "LDA": 299.9}], "agreement": {"margin": 3.0, "all methods": {"on_each_member's_sign": {"agree": 3, "disagree": 0}, "on_each_pair's_order": {"agree": 3, "disagree": 0}}, "PBEsol against r²SCAN+rVV10": {"on_each_member's_sign": {"agree": 3, "disagree": 0}, "on_each_pair's_order": {"agree": 3, "disagree": 0}, "mean_difference": -10.3, "mean_absolute_difference_as_percent_of_the_mean_size": 6.6, "mean_absolute_difference_in_changes_between_members_as_percent_of_their_mean_size": 16.7}, "RPBE against r²SCAN+rVV10": {"on_each_member's_sign": {"agree": 3, "disagree": 0}, "on_each_pair's_order": {"agree": 3, "disagree": 0}, "mean_difference": -39.3, "mean_absolute_difference_as_percent_of_the_mean_size": 17.0, "mean_absolute_difference_in_changes_between_members_as_percent_of_their_mean_size": 15.2}, "LDA against r²SCAN+rVV10": {"on_each_member's_sign": {"agree": 3, "disagree": 0}, "on_each_pair's_order": {"agree": 3, "disagree": 0}, "mean_difference": -5.57, "mean_absolute_difference_as_percent_of_the_mean_size": 7.2, "mean_absolute_difference_in_changes_between_members_as_percent_of_their_mean_size": 21.3}}}, {"quantity": "the step's dipole, in debye for each period", "methods_and_checks": ["Single points in VASP on PBEsol's structures, each stretched to the method's own bulk lattice, at 0 K and with no reconstruction. The slabs are about 18 Å thick, with 0.3 eV of smearing. The method missed our check against 13 measured step energies: r²SCAN+rVV10 was within 20% on Cu, Ag, Pt and Pb, but far off on TiN(111) and Nb(110). Its dipoles were 28% and 76% under two measured ones."], "members": [{"member": "Mo", "r²SCAN+rVV10": 0.268, "PBEsol": 0.252, "RPBE": 0.248, "LDA": 0.24}, {"member": "Ta", "r²SCAN+rVV10": 0.504, "PBEsol": 0.45, "RPBE": 0.465, "LDA": 0.422}, {"member": "W", "r²SCAN+rVV10": 0.331, "PBEsol": 0.292, "RPBE": 0.3, "LDA": 0.272}], "agreement": {"margin": 0.02, "all methods": {"on_each_member's_sign": {"agree": 3, "disagree": 0}, "on_each_pair's_order": {"agree": 3, "disagree": 0}}, "PBEsol against r²SCAN+rVV10": {"on_each_member's_sign": {"agree": 3, "disagree": 0}, "on_each_pair's_order": {"agree": 3, "disagree": 0}, "mean_difference": -0.0363, "mean_absolute_difference_as_percent_of_the_mean_size": 9.9, "mean_absolute_difference_in_changes_between_members_as_percent_of_their_mean_size": 16.1}, "RPBE against r²SCAN+rVV10": {"on_each_member's_sign": {"agree": 3, "disagree": 0}, "on_each_pair's_order": {"agree": 3, "disagree": 0}, "mean_difference": -0.03, "mean_absolute_difference_as_percent_of_the_mean_size": 8.2, "mean_absolute_difference_in_changes_between_members_as_percent_of_their_mean_size": 8.1}, "LDA against r²SCAN+rVV10": {"on_each_member's_sign": {"agree": 3, "disagree": 0}, "on_each_pair's_order": {"agree": 3, "disagree": 0}, "mean_difference": -0.0563, "mean_absolute_difference_as_percent_of_the_mean_size": 15.3, "mean_absolute_difference_in_changes_between_members_as_percent_of_their_mean_size": 22.9}}}]}